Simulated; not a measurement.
{"formula": "RhBr3", "space_group": "C2/m", "property": "effective masses", "method": {"name": "r²SCAN+rVV10 without spin–orbit coupling or phonons, as the bare bands' conductivity masses, averaged over each edge's carriers at 300 K", "program": "The DFT code and BoltzTraP2 26.3.1", "known_error": "We have no test on the edges of a gap that may lie between d levels, whose masses depend strongly on the functional."}, "notes": ["The layers lie in the ab plane.", "A carrier's mass is the harmonic mean over directions.", "The distance to the next band is the least at one k-point, among the states within 0.1 eV of the edge.", "Coordinates of k are in the reciprocal axes of the conventional cell.", "The remaining notes are on the crystal's structure and ground state.", "In our tests on compounds of Rh, Ir, Pd, Pt or Au with oxygen or a halogen, the gap in r²SCAN+rVV10 was typically 30 to 50% narrower than HSE06's, which may itself be too wide."], "caution": "Some of these results are doubtful; see the notes after them.", "values": {"electron_mass_mₑ": 1.4, "electron_masses_by_direction_mₑ": {"at 10° from [101]": 0.78, "along b": 1.9, "at 10° from [10−1]": 3.1}, "electron_mass_within_layers_mₑ": 2.0, "electron_density_of_states_mass_mₑ": 2.3, "effective_density_of_conduction_states_at_300_K_per_cm3": 9e+19, "conduction_bottom_at": "near k = (0.17, 1, 0.35)", "distance_to_the_next_conduction_band_eV": 0.04, "hole_mass_mₑ": 2.0, "hole_masses_by_direction_mₑ": {"at 8° from a": 1.4, "along b": 1.9, "at 8° from the normal to the ab plane": 3.1}, "hole_mass_within_layers_mₑ": 1.7, "hole_density_of_states_mass_mₑ": 2.3, "effective_density_of_valence_states_at_300_K_per_cm3": 8.5e+19, "valence_top_at": "zone-boundary point k = (0, 1, 0)", "distance_to_the_next_valence_band_eV": 0.15}, "structure": {"cell": {"a": 6.297, "b": 10.908, "c": 6.337, "beta": 108.15}, "sites": [["Rh", "4g", 0, 0.1666, 0], ["Br", "4i", 0.2235, 0, 0.2348], ["Br", "8j", 0.2472, 0.3254, 0.2325]], "relaxed_in": "r²SCAN+rVV10", "starting_structure": "a calculated one from the Materials Project"}, "ground_state": {"method": "r²SCAN+rVV10", "program": "dft", "energy_above_hull_meV_per_atom": 0, "magnetic_order": "none"}, "notes_on_the_results": {"notes": ["The gap of these bands, 1.42 eV, is well under HSE06's with spin–orbit coupling, 2.50, but HSE06 can overstate the gaps of such compounds, so either may be the nearer."]}, "run_times": {"this_property": ["r²SCAN+rVV10 single point with band energies, 5 runs (8 atoms, 45 k-points): from 6 s (bands at 88 k-points) to 11 s (bands at 320 k-points) on 16 vCPUs (AMD EPYC), summing to 48 s.", "r²SCAN+rVV10 single point with band energies (8 atoms, 45 k-points, bands at 1 k-point): 6 s on 4 vCPUs (AMD EPYC).", "BoltzTraP2, band interpolation and Boltzmann transport (8 atoms, 7 bands, 600 irreducible k-points): 11 s on 4 vCPUs (AMD EPYC).", "Together these used 14 vCPU-minutes."]}}